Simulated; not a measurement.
{"formula": "Y4Si2C", "space_group": "C2/m", "property": "electric field gradients and quadrupole couplings", "method": {"name": "r²SCAN", "program": "dft", "known_error": "In our tests on 74 crystals, none a known magnet or with a U, 83 quadrupole couplings lay typically 10% from the measured ones, but small ones can be far off, and in four salts with nearly degenerate d orbitals Fe's Mössbauer splittings were mostly 1.6 to 3 times too large."}, "notes": ["The gradients are for atoms at rest. Vzz is the tensor's principal value of largest size. A site's number counts its element's sites in the structure's order.", "The gradients are those of the magnetic state, whose order, uneven filling of the orbitals or slight distortion can give a site a gradient or an asymmetry that the structure's symmetry forbids. Where it makes a site's atoms differ, the largest is given.", "The remaining notes are on the crystal's structure and ground state.", "r²SCAN can give a metal moments that are too large, or that the real one lacks, and can choose the wrong order."], "caution": "Some of these results are doubtful; see the notes after them.", "values": {"sites": {"Y1": {"Vzz_1e21_V_per_m2": -10.3, "asymmetry": 0.32}, "Y2": {"Vzz_1e21_V_per_m2": 7.42, "asymmetry": 0.33}, "Si": {"Vzz_1e21_V_per_m2": 1.78, "asymmetry": 0.43}, "C": {"Vzz_1e21_V_per_m2": 0.78, "asymmetry": 0.92, "Vzz_axis": "along a"}}}, "structure": {"cell": {"a": 11.693, "b": 3.914, "c": 8.228, "beta": 125.36}, "sites": [["Y", "4i", 0.0835, 0, 0.3513], ["Y", "4i", 0.3385, 0, 0.9234], ["Si", "4i", 0.3849, 0, 0.3463], ["C", "2a", 0, 0, 0]], "relaxed_in": "r²SCAN", "starting_structure": "a calculated one from the Alexandria database"}, "ground_state": {"method": "r²SCAN", "program": "dft", "energy_above_hull_meV_per_atom": 71, "magnetic_order": "ferromagnetic", "kind_of_order_is_decided_in_this_method": false}, "notes_on_the_results": {"notes": ["By Löwdin's projections, C's p orbital along the axis of Vzz holds 1.13 electrons, and the two across it 1.17 each on average. These counts move charge from anions to cations, so they compare only between sites with like neighbours, and to about 0.03 electron. In our tests an imbalance of under 0.2 electron followed the gradient poorly.", "At Y1, Y2 and Si, a coarser mesh of k-points may change the gradient by up to a quarter, or by 0.04 × 10²¹ V/m² where it is small.", "Where the asymmetry is near 1, Vzz's sign and axis say little."]}, "run_times": {"this_property": ["r²SCAN single point with electric field gradients, 2 runs (7 atoms, spin-polarised): 72 s (1,200 k-points) and 4.3 min (2,700 k-points) on 16 vCPUs (Intel Xeon).", "r²SCAN single point (7 atoms, 540 k-points, spin-polarised): 27 s on 16 vCPUs (AMD EPYC).", "Together these used 96 vCPU-minutes."]}}